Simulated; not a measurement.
{"formula": "FeNiAl2", "space_group": "P4/mmm", "property": "electric field gradients and quadrupole couplings", "method": {"name": "r²SCAN", "program": "our DFT code", "known_error": "In our tests on 74 crystals, none a known magnet or with a U, 83 quadrupole couplings lay typically 10% from the measured ones, but small ones can be far off, and in four salts with nearly degenerate d orbitals Fe's Mössbauer splittings were mostly 1.6 to 3 times too large."}, "notes": ["The gradients are for atoms at rest. Vzz is the tensor's principal value of largest size. A coupling is the size of eQVzz/h, for the isotope's tabulated quadrupole moment Q (Stone, IAEA, INDC(NDS)-0833, 2021).", "The gradient at Ni is less sure than the known error says. In our repeats of gradients over 0.3 × 10²¹ V/m² that passed our other checks, our DFT code's and VASP's sizes differed by over a quarter at 17 of 48 sites of Ni and 12 of 44 of Ir, against 4% of all others.", "The gradients are those of the magnetic state, whose order, uneven filling of the orbitals or slight distortion can give a site a gradient or an asymmetry that the structure's symmetry forbids. Where it makes a site's atoms differ, the largest is given. An NQR line leaves out the hyperfine field of that order, which would split it.", "The remaining notes are on the crystal's structure and ground state.", "r²SCAN puts the magnetic metals Cr, Fe and Co too low in energy beside many of their compounds, so one that has been made can seem unstable, most of all where that element is among its competing phases.", "r²SCAN can give a metal moments that are too large, or that the real one lacks, and can choose the wrong order."], "caution": "Some of these results are doubtful; see the notes after them.", "structure": {"cell": {"a": 2.873, "c": 5.7}, "sites": [["Fe", "1a", 0, 0, 0], ["Ni", "1b", 0, 0, 0.5], ["Al", "2h", 0.5, 0.5, 0.2418]], "relaxed_in": "r²SCAN", "starting_structure": "a calculated one from the Open Quantum Materials Database"}, "values": {"sites": {"Fe": {"Vzz_1e21_V_per_m2": 2.55, "asymmetry": 0.0}, "Ni": {"Vzz_1e21_V_per_m2": -1.78, "asymmetry": 0.0, "isotope": "61Ni", "quadrupole_coupling_size_MHz": 6.99, "highest_NQR_line_MHz": 3.49}, "Al": {"Vzz_1e21_V_per_m2": 0.25, "asymmetry": 0.0, "Vzz_axis": "along c", "isotope": "27Al", "quadrupole_coupling_size_MHz": 0.893, "highest_NQR_line_MHz": 0.268}}}, "ground_state": {"method": "r²SCAN", "program": "our DFT code", "energy_above_hull_meV_per_atom": 51, "magnetic_order": "antiferromagnetic", "kind_of_order_is_decided_in_this_method": false}, "notes_on_the_results": {"notes": ["By Löwdin's projections, Al's p orbital along the axis of Vzz holds 0.80 electrons, and the two across it 0.82 each on average. These counts move charge from anions to cations, so they compare only between sites with like neighbours, and to about 0.03 electron. In our tests an imbalance of under 0.2 electron followed the gradient poorly.", "At Fe and Ni, a coarser mesh of k-points may change the gradient by up to a quarter, or by 0.04 × 10²¹ V/m² where it is small.", "The remaining notes are on the crystal's structure and ground state.", "Another structure of this formula, one from OQMD in space group P4/mmm too but with its atoms arranged differently, lies 38 meV per atom below the crystal.", "The magnetic order is undecided, since the lowest states are too close to rank with confidence."]}, "run_times": {"this_property": ["Our DFT code, r²SCAN single point with electric field gradients, 2 runs (8 atoms, spin-polarised): 30 s (1,936 k-points) and 62 s (3,920 k-points) on 16 vCPUs (Intel Xeon).", "Our DFT code, r²SCAN single point (8 atoms, 2,304 k-points, spin-polarised): 42 s on 16 vCPUs (Intel Xeon).", "Together these used 36 vCPU-minutes."]}}